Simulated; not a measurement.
{"formula": "K2MnCrCl6", "space_group": "I4/m", "property": "electric field gradients and quadrupole couplings", "method": {"name": "r²SCAN+U+rVV10 (U = 1.7 eV on Mn and 1 eV on Cr)", "program": "dft", "known_error": "In our tests on 74 crystals, none a known magnet or with a U, 83 quadrupole couplings lay typically 10% from the measured ones, but small ones can be far off, and in four salts with nearly degenerate d orbitals Fe's Mössbauer splittings were mostly 1.6 to 3 times too large."}, "notes": ["The gradients are for atoms at rest. Vzz is the tensor's principal value of largest size. A coupling is the size of eQVzz/h, for the isotope's tabulated quadrupole moment Q (Stone, IAEA, INDC(NDS)-0833, 2021). A site's number counts its element's sites in the structure's order.", "The gradients are those of the magnetic state, whose order, uneven filling of the orbitals or slight distortion can give a site a gradient or an asymmetry that the structure's symmetry forbids. Where it makes a site's atoms differ, the largest is given. An NQR line leaves out the hyperfine field of that order, which would split it.", "The remaining notes are on the crystal's structure and ground state.", "In our tests on five chlorides and bromides, the gap in r²SCAN with a U was up to 1.5 eV too narrow.", "r²SCAN+U+rVV10 can choose the wrong magnetic order, or give one to a crystal that really has none."], "caution": "The crystal's structure or ground state is in some doubt; see the notes after the results.", "values": {"sites": {"K": {"Vzz_1e21_V_per_m2": -0.84, "asymmetry": 0.0, "isotope": "39K", "quadrupole_coupling_size_MHz": 1.22, "highest_NQR_line_MHz": 0.611}, "Mn": {"Vzz_1e21_V_per_m2": -2.7, "asymmetry": 0.0, "isotope": "55Mn", "quadrupole_coupling_size_MHz": 21.6, "highest_NQR_line_MHz": 6.47}, "Cr": {"Vzz_1e21_V_per_m2": -6.15, "asymmetry": 0.0, "isotope": "53Cr", "quadrupole_coupling_size_MHz": 22.3, "highest_NQR_line_MHz": 11.2}, "Cl1": {"Vzz_1e21_V_per_m2": 7.39, "asymmetry": 0.0, "Vzz_axis": "along c (towards a neighbouring Mn)", "isotope": "35Cl", "quadrupole_coupling_size_MHz": 14.6, "highest_NQR_line_MHz": 7.3}, "Cl2": {"Vzz_1e21_V_per_m2": 10.9, "asymmetry": 0.07, "Vzz_axis": "at right angles to c (towards a neighbouring Cr)", "isotope": "35Cl", "quadrupole_coupling_size_MHz": 21.4, "highest_NQR_line_MHz": 10.7}}}, "structure": {"cell": {"a": 6.779, "c": 10.567}, "sites": [["K", "4d", 0, 0.5, 0.25], ["Mn", "2a", 0, 0, 0], ["Cr", "2b", 0, 0, 0.5], ["Cl", "4e", 0, 0, 0.2355], ["Cl", "8h", 0.1956, 0.3198, 0]], "relaxed_in": "r²SCAN+U+rVV10 (U = 1.7 eV on Mn and 1 eV on Cr)", "starting_structure": "a calculated one from the Alexandria database"}, "ground_state": {"method": "r²SCAN+U+rVV10", "program": "dft", "energy_above_hull_meV_per_atom": 19, "magnetic_order": "antiferromagnetic"}, "notes_on_the_results": {"notes": ["By Löwdin's projections, Cl1's p orbital along the axis of Vzz holds 1.83 electrons, and the two across it 1.94 each on average; Cl2's p orbital along the axis of Vzz holds 1.77 electrons, and the two across it 1.94 each on average. These counts move charge from anions to cations, so they compare only between sites with like neighbours, and to about 0.03 electron. In our tests an imbalance of under 0.2 electron followed the gradient poorly.", "The remaining notes are on the crystal's structure and ground state.", "The electrons with a U may settle in several states, and this is the lowest that a search found in this cell."]}, "run_times": {"this_property": ["r²SCAN+U+rVV10 single point with electric field gradients (20 atoms, 100 k-points, spin-polarised): 29 s on 16 vCPUs (Intel Xeon).", "r²SCAN+U+rVV10 single point (20 atoms, 100 k-points, spin-polarised): 24 s on 16 vCPUs (Intel Xeon).", "Together these used 14 vCPU-minutes."]}}